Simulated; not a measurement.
{"formula": "Ag2Al2Se3S", "space_group": "C2", "property": "piezoelectric response", "method": {"name": "r²SCAN, from the Berry phases and stresses of strained cells, the Born charges and the vibrations at Γ, at 0 K", "program": "dft", "known_error": "In our tests of r²SCAN on three crystals like wurtzite, d₃₃ was 2 to 20% from the measured one, and a soft crystal's coefficients, or those whose electrons' and atoms' parts largely cancel, can be much further off."}, "notes": ["The coefficients are the independent ones of one domain, in Voigt's notation, with x along a and y in the plane of a and b. e is for a held strain, and d for a free crystal.", "The remaining notes are on the crystal's structure and ground state.", "r²SCAN puts Cu's and Ag's filled d levels too high, so such a compound's gap is typically 0.6 to 1.1 eV too narrow, and can close."], "caution": "Some of these results are doubtful; see the notes after them.", "structure": {"cell": {"a": 12.224, "b": 5.982, "c": 5.884, "beta": 118.28}, "sites": [["Ag", "4c", 0.1159, 0, 0.842], ["Al", "4c", 0.1233, 0.4893, 0.3776], ["Se", "2a", 0, 0.707, 0], ["Se", "4c", 0.2539, 0.7352, 0.7203], ["S", "2b", 0, 0.2961, 0.5]], "relaxed_in": "r²SCAN", "starting_structure": "a calculated one from the Open Quantum Materials Database"}, "values": {"largest_longitudinal_e_C_per_m2": 0.3, "largest_longitudinal_d_pC_per_N": 7.0, "largest_shear_d_pC_per_N": 18.0, "size_of_hydrostatic_d_pC_per_N": null, "largest_longitudinal_g_mV_m_per_N": 89.6, "largest_thickness_coupling_k2_percent": 1.4, "largest_shear_thickness_coupling_k2_percent": 4.9, "largest_clamped_film_e31f_C_per_m2": 0.4, "largest_harvesting_figure_GPa": 2.1, "e_C_per_m2": {"e14": -0.02, "e16": -0.17, "e21": -0.2, "e22": 0.03, "e23": 0.38, "e25": 0.16, "e34": 0.16, "e36": 0.17}, "d_pC_per_N": {"d14": -1.3, "d16": -6.6, "d21": -5.3, "d22": -2.6, "d23": 10.8, "d25": 7.9, "d34": 7.0, "d36": 6.8}, "elastic_constants_GPa": {"C11": 86.4, "C12": 54.4, "C13": 43.2, "C22": 83.0, "C23": 49.9, "C33": 68.2, "C44": 25.0, "C55": 14.4, "C66": 26.5, "C15": -8.8, "C25": -0.2, "C35": -0.4, "C46": -2.1}}, "ground_state": {"method": "r²SCAN", "program": "dft", "energy_above_hull_meV_per_atom": 3, "magnetic_order": "none"}, "notes_on_the_results": {"notes": ["The longitudinal e is largest in size along (x, y, z) = (0.18, 0.59, 0.79), at +0.30 C/m². Of that, −0.60 comes from the electrons with the atoms held, and +0.90 from the atoms' shifts.", "A plate's most nearly longitudinal thickness vibration has a coupling k² of up to 1.4%, with the plate's normal along (x, y, z) = (0.20, 0.55, 0.81). Along it, the static permittivity with the cell held is 8.4, and the stiffness against stretching is 82 GPa. A shear thickness vibration's k² is up to 4.9%, with the normal along (x, y, z) = (−0.37, 0.70, 0.62).", "In a film that its substrate holds in the plane, the transverse coefficient e₃₁,f, which is the charge on its faces for a stretch in the plane, is up to 0.40 C/m² in size, with the film's normal along b. The harvesting figure e₃₁,f²/ε is up to 2.1 GPa, with the normal along b, where the film's relative permittivity is 8.5.", "In size, the largest longitudinal d is 7.0 pC/N, along (x, y, z) = (0.18, 0.54, 0.82). The largest voltage coefficient g of a plate with electrodes on its faces, which is d over the free crystal's permittivity, both along its normal, is 89.6 mV m/N, along (x, y, z) = (0.19, 0.53, 0.82). The largest shear coefficient of any cut is 18.0 pC/N in size, with the field along b, and the shear in the plane normal to the field. The hydrostatic coefficient is too unsure to count as a result, since a small error in the forces would change it by more than a quarter. For a field along the polar axis, in whichever sense gives the larger result, the least of the three principal strain coefficients is −6.2 pC/N.", "Those oversensitive figures came out as follows: the hydrostatic coefficient 2.9 pC/N."]}, "run_times": {"this_property": ["r²SCAN DFPT Γ-point phonons, permittivity and Born charges with their ground state (8 atoms, 75 k-points, 144-point k-mesh for the field's response in a reduced basis): 3.4 min on 16 vCPUs (AMD EPYC).", "r²SCAN single point with Berry-phase polarisation, 5 runs (8 atoms, 6×6×6 k-mesh): 28 to 32 s each on 4 vCPUs (AMD EPYC), summing to 2.5 min.", "r²SCAN single point with Berry-phase polarisation, 4 runs (8 atoms, 6×6×6 k-mesh): 19 to 36 s each on 16 vCPUs, summing to 96 s.", "Together these used 90 vCPU-minutes."]}}